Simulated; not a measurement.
{"formula": "Cs2HgFeBr6", "space_group": "I4/mmm", "property": "magnetic ground state among collinear orders", "method": {"name": "r²SCAN+U+rVV10 (U = 2.5 eV on Fe)", "program": "dft", "known_error": "On oxides and halides with a U in our tests, it told rightly whether a magnet has a net moment or is an antiferromagnet in 158 of 184, missed measured ordered moments by 0.3 μB on average, and gave an order to 10 of 11 that really have none. Its competing phases and elements may have used any of our builds. Put on one zero, their energies agreed within 0.13 meV per atom in nine of ten, but about one magnetic run in fifty ended in another state."}, "notes": ["The moments are spins alone, and a site's is that within a sphere whose radius is about 0.4 of its atom's shortest bond.", "A label such as Br2 counts that element's sites, in the structure's order.", "The values with spin–orbit coupling rest on a further run, with no atom moved and the spins started along c. All the others leave it out.", "In our tests on five chlorides and bromides, the gap in r²SCAN with a U was up to 1.5 eV too narrow."], "caution": "Some of these results are doubtful; see the notes after them.", "values": {"magnetic_order": "ferromagnetic", "kind_of_order_is_decided_in_this_method": true, "net_moment_μB_per_formula_unit": 4.0, "magnetisation_T": 0.14, "site_moments_μB": {"Fe": 3.6, "Br2": 0.04}, "with_spin_orbit": {"sizes_of_spin_moments_μB": {"Fe": 3.59}, "net_spin_moment_μB_per_formula_unit": 4.0}, "without_it_on_the_same_k_points": {"sizes_of_spin_moments_μB": {"Fe": 3.6}, "net_spin_moment_μB_per_formula_unit": 4.0}, "list_of_orders": [{"order": "parallel spins", "energy_meV_per_magnetic_atom": 0}, {"order": "spins opposed in 1/4 of the Fe–Fe pairs at 7.81 Å", "energy_meV_per_magnetic_atom": 1.2}, {"order": "spins opposed in half of the Fe–Fe pairs at 7.81 Å", "energy_meV_per_magnetic_atom": 3.4}, {"order": "spins opposed in all of the Fe–Fe pairs at 7.81 Å", "energy_meV_per_magnetic_atom": 8.8}]}, "structure": {"cell": {"a": 7.835, "c": 10.999}, "sites": [["Cs", "4d", 0, 0.5, 0.25], ["Hg", "2a", 0, 0, 0], ["Fe", "2b", 0, 0, 0.5], ["Br", "4e", 0, 0, 0.2294], ["Br", "8h", 0.2723, 0.2723, 0]], "relaxed_in": "r²SCAN+U+rVV10 (U = 2.5 eV on Fe)", "starting_structure": "a calculated one from the Open Quantum Materials Database"}, "ground_state": {"method": "r²SCAN+U+rVV10", "program": "dft", "energy_above_hull_meV_per_atom": 40}, "notes_on_the_results": {"notes": ["By their coarse meshes of k-points, the list's energies can be several meV off.", "This is the lowest state found from five collinear starts. The list's distances and energies, per Fe, are from rougher runs with fewer k-points, on the structure relaxed from parallel spins. With the full k-points, and relaxed only where that promised a gain, the best other state of short period (spins opposed in half of the pairs at 7.81 Å) lies 3.4 meV per Fe higher. An order that turns over less often, as with two layers up and two down, or unevenly, as with one spin in four, lies closer to parallel spins, at +1.3 meV per Fe with the full k-points, but isn't counted as the best other state. The list leaves out the state without moments, which lies at +2570.", "The electrons with a U may settle in several states, and this is the lowest that a search found in this cell."]}}